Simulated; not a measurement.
{"formula": "Pb2YSbO6", "space_group": "C2/m", "property": "spin–orbit splittings at the band edges", "method": {"name": "r²SCAN with spin–orbit coupling", "program": "dft", "known_error": "In our tests on 11 semiconductors with no atom heavier than tellurium, r²SCAN's split-off energies were typically 5% under the measured ones (in Carrier and Wei, arXiv:cond-mat/0403409), while its gaps are usually too narrow, and its spin splittings have had only one test against measurement (Sakano et al., arXiv:1205.3005)."}, "notes": ["The bands, and so the gap, were made self-consistent with spin–orbit coupling, with no atom moved.", "The crystal has an inversion, which with time reversal keeps every level twofold, so no band's spins are split.", "Coordinates of k are in the reciprocal axes of the conventional cell.", "The remaining notes are on the crystal's structure and ground state.", "A real form can lie above another if it is made at high pressure or temperature. DFT can also misrank two forms, as r²SCAN puts rutile above anatase, and hcp Co above bcc.", "The gap in r²SCAN is typically 20 to 30% too narrow, by our tests.", "With spin–orbit coupling a gap in r²SCAN is usually too narrow, so it needn't be nearer the real one than the gap without."], "values": {"r²SCAN_gap_without_the_coupling_eV": 2.74, "r²SCAN_gap_with_the_coupling_eV": 2.42, "valence_top_at": "zone-boundary point k = (0.5, 0.5, −0.5)", "conduction_bottom_at": "zone-boundary point k = (1, 0, 0)", "valence_spin_splitting_meV": 0, "valence_spin_splitting_coefficient_α_eV_Å": 0, "conduction_spin_splitting_meV": 0, "conduction_spin_splitting_coefficient_α_eV_Å": 0}, "structure": {"cell": {"a": 10.034, "b": 5.853, "c": 5.955, "beta": 124.88}, "sites": [["Pb", "4i", 0.2452, 0, 0.7221], ["Y", "2a", 0, 0, 0], ["Sb", "2d", 0, 0.5, 0.5], ["O", "4i", 0.267, 0, 0.1945], ["O", "8j", 0.0478, 0.2604, 0.3161]], "relaxed_in": "r²SCAN", "starting_structure": "a calculated one from the Materials Project"}, "ground_state": {"method": "r²SCAN", "program": "dft", "energy_above_hull_meV_per_atom": 21, "magnetic_order": "none"}, "notes_on_the_results": {"notes": ["Without the coupling, neither edge is a threefold level that lies clear of the other bands, so no split-off energy is given.", "The remaining notes are on the crystal's structure and ground state.", "Another structure of this formula, a measured one (COD 4338415) in space group C2/c, lies 9 meV per atom below the crystal."]}, "run_times": {"this_property": ["r²SCAN+SOC single point with band energies (10 atoms, 4×4×4 k-mesh, with a search for the band edges over many further k-points): 11 s on 16 vCPUs (AMD EPYC)."]}}